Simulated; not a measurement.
{"formula": "Na5Nd4Si4O16F", "space_group": "I-4", "property": "orbital make-up of the electronic states", "method": {"name": "r²SCAN, with Löwdin's projections of the states", "program": "our DFT code", "known_error": "In our tests on 61 crystals, our DFT code and VASP agreed within 0.05 eV on a centre and 1 point on a share nine times in ten, but another choice of orbitals often changes a share by 10 to 60% of itself, and typically moves a centre by 0.1 eV, or by 0.3 for an early metal's d and 0.7 for a metal's p."}, "notes": ["Our DFT code projects the states on free atoms' orbitals, made orthogonal by Löwdin's method, and our own script averages over energy, so counts and shares are approximate.", "A shell's centre is the mean energy of the middle 80% of its filled states, over all its element's atoms, and its marks are the means around their 10% and 90% points. Its count includes its share of the bonds, so a formally empty shell has one too.", "What a shell has below the lowest energy that is counted, as in the 2s bands of N, O and F, is left out, so its count can be short.", "Energies are from the valence-band top, and states are counted down to −12 eV. A shell may have gaps between its marks, so its centre is a mean and needn't be a level. Weight in a distant band can pull a mark far out, and the centre too.", "The shares of the highest filled and the lowest empty state are means over any states that are degenerate with them. Those within 0.3 eV can differ, since a flatter band nearby can outweigh that state.", "The d shell of Nd is wide enough to take in part of the neighbours' states, so its weight in the filled states can be too high.", "The remaining notes are on the crystal's structure and ground state.", "Nd is calculated as trivalent, with its 4f electrons held in the core, so their moment and levels are left out. Its PAW file is pslibrary's, regenerated with an added f projector that was set by agreement with VASP.", "The gap in r²SCAN is usually too narrow, but the 4f levels that are left out, above all Pr's and Tb's, can really lie inside a wide gap, and make the real one narrower still."], "caution": "Some of these results are doubtful; see the notes after them.", "values": {"filled_shells": {"Nd 5d": {"electrons_per_atom": 1.2, "centre_eV": -2.59, "lower_mark_eV": -4.5, "upper_mark_eV": -0.7}, "Si 3p": {"electrons_per_atom": 0.9, "centre_eV": -3.44, "lower_mark_eV": -4.1, "upper_mark_eV": -2.3}, "O 2p": {"electrons_per_atom": 5.1, "centre_eV": -1.85, "lower_mark_eV": -4.2, "upper_mark_eV": -0.3}, "F 2p": {"electrons_per_atom": 5.6, "centre_eV": -3.19, "lower_mark_eV": -4.1, "upper_mark_eV": -1.8}}, "shares_within_0.3_eV_of_the_valence_band_top_percent": {"O 2p": 96, "Nd 5d": 1, "the rest": 2}, "shares_within_0.3_eV_of_the_conduction_band_bottom_percent": {"Nd 5d": 7, "O 2p": 3, "Si 3p": 1, "the rest": 89}, "shares_of_the_highest_filled_state_percent": {"O 2p": 96, "Nd 5d": 2, "the rest": 2}, "shares_of_the_lowest_empty_state_percent": {"Nd 5d": 5, "O 2p": 1, "Si 3p": 1, "the rest": 93}}, "structure": {"cell": {"a": 11.922, "c": 5.483}, "sites": [["Na", "2a", 0, 0, 0], ["Na", "8g", 0.0887, 0.3944, 0.4849], ["Nd", "8g", 0.1171, 0.8159, 0.4788], ["Si", "8g", 0.1016, 0.2476, 0.9905], ["O", "8g", 0.0362, 0.2155, 0.7396], ["O", "8g", 0.0464, 0.184, 0.2231], ["O", "8g", 0.106, 0.3835, 0.0293], ["O", "8g", 0.2021, 0.7697, 0.0532], ["F", "2b", 0, 0, 0.5]], "relaxed_in": "r²SCAN", "starting_structure": "a calculated one from the Materials Project"}, "ground_state": {"method": "r²SCAN", "program": "our DFT code", "energy_above_hull_meV_per_atom": 0, "magnetic_order_without_4f_moments": "none"}, "notes_on_the_results": {"notes": ["The rest of the states lies in shells that aren't named, such as most elements' outer s, or in no orbital, as between the atoms. At the conduction-band bottom it is so large that the named shells are a poor description. Most metals' empty p shells aren't projected on, so their neighbours' counts and shares take in part of that weight."]}, "run_times": {"this_property": ["Our DFT code, r²SCAN single point with density of states (30 atoms, 5×5×5 k-mesh, 11×11×11 k-mesh for the density of states): 2.6 min on 16 vCPUs (AMD EPYC)."]}}